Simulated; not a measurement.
{"formula": "BaMnUO6", "space_group": "P312", "property": "magnetic ground state among collinear orders", "method": {"name": "r²SCAN+U (U = 1.7 eV on Mn and 1 eV on uranium)", "program": "dft", "known_error": "On oxides and halides with a U in our tests, it told rightly whether a magnet has a net moment or is an antiferromagnet in 158 of 184, missed measured ordered moments by 0.3 μB on average, and gave an order to 10 of 11 that really have none."}, "notes": ["The moments are spins alone, and a site's is that within a sphere whose radius is about 0.4 of its atom's shortest bond.", "The values with spin–orbit coupling rest on a further run, with no atom moved and the spins started along c. All the others leave it out.", "In our tests on oxides, the gap in r²SCAN with a U missed measured ones by 0.5 eV on average, and was about as often too wide as too narrow.", "With spin–orbit coupling a gap in r²SCAN+U is usually too narrow, so it needn't be nearer the real one than the gap without."], "caution": "Some of these results are doubtful; see the notes after them.", "structure": {"cell": {"a": 5.351, "c": 5.737}, "sites": [["Ba", "1a", 0, 0, 0], ["Mn", "1d", "1/3", "2/3", 0.5], ["U", "1f", "2/3", "1/3", 0.5], ["O", "6l", 0.0229, 0.3901, 0.689]], "relaxed_in": "r²SCAN+U (U = 1.7 eV on Mn and 1 eV on uranium)", "starting_structure": "a calculated one from the Alexandria database"}, "values": {"magnetic_order": "ferromagnetic", "kind_of_order_is_decided_in_this_method": false, "net_moment_μB_per_formula_unit": 3.0, "magnetisation_T": 0.25, "site_moments_μB": {"Mn": 2.61, "U": 0.04}, "with_spin_orbit": {"sizes_of_spin_moments_μB": {"Mn": 2.61}, "net_spin_moment_μB_per_formula_unit": 3.0}, "without_it_on_the_same_k_points": {"sizes_of_spin_moments_μB": {"Mn": 2.61}, "net_spin_moment_μB_per_formula_unit": 3.0}, "list_of_orders": [{"order": "parallel spins", "energy_meV_per_magnetic_atom": 0}, {"order": "spins opposed in none of the Mn–Mn pairs at 5.35 Å and all at 5.74 Å", "energy_meV_per_magnetic_atom": 0.1}, {"order": "spins opposed in 2/3 of the Mn–Mn pairs at 5.35 Å and all at 5.74 Å", "energy_meV_per_magnetic_atom": 1.0}, {"order": "spins opposed in 2/3 of the Mn–Mn pairs at 5.35 Å and none at 5.74 Å", "energy_meV_per_magnetic_atom": 1.0}]}, "ground_state": {"method": "r²SCAN+U", "program": "dft", "energy_above_hull_meV_per_atom": 57}, "notes_on_the_results": {"notes": ["By their coarse meshes of k-points, the list's energies can be several meV off.", "The magnetic order is undecided, since the lowest states are too close to rank with confidence. One of them has opposed spins and no net moment, and the values are for another.", "This is the lowest state found from five collinear starts. The list's distances and energies, per Mn, are from rougher runs with fewer k-points, on the structure relaxed from parallel spins. With the full k-points, and relaxed only where that promised a gain, the best other state lies 0.1 meV per Mn higher. The gap depends on the order: in r²SCAN+U and on the same k-points, another state, with opposed spins and no net moment, has a gap that is 0.08 eV wider. The list leaves out the state without moments, which lies at +3100."]}}